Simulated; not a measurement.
{"formula": "NaErCl4", "space_group": "P2/c", "property": "refractive index and optical absorption", "method": {"name": "r²SCAN+rVV10 by independent particles, moved to HSE06's gap, without excitons, local fields, phonons or spin–orbit coupling", "program": "our DFT code"}, "notes": ["The 4f electrons of Er are held in the core, so every transition from or to them is missing, and the real crystal can absorb light below these onsets.", "The onsets rest on HSE06's gap, which is too narrow in such halides, and leave out excitons, which lower a real edge and so take back part of that error. In our tests on five, that gap lay from 1.5 eV under the measured edge of absorption to 0.3 above it.", "Coordinates of k are in the reciprocal axes of the conventional cell.", "The remaining notes are on the crystal's structure and ground state.", "Er is calculated as trivalent, with its 4f electrons held in the core, so their moment and levels are left out. Its PAW file is pslibrary's, regenerated with an added f projector that was set by agreement with VASP.", "The gap in r²SCAN+rVV10 is usually too narrow, but the 4f levels that are left out, above all Pr's and Tb's, can really lie inside a wide gap, and make the real one narrower still."], "values": {"refractive_index_at_long_wavelengths": 1.7, "electronic_permittivity": 2.9, "refractive_index_at_589_nm": 1.73, "refractive_index_at_589_nm_by_polarisation": {"at 38° from a": 1.71, "along b": 1.73, "at 39° from c": 1.74}, "birefringence_at_long_wavelengths": 0.026, "birefringence_at_589_nm": 0.029, "abbe_number": 43, "onset_of_direct_absorption_at_1_per_μm_eV": 6.4, "onset_above_band_gap_eV": 0.15, "onset_of_direct_absorption_at_10_per_μm_eV": 6.67, "direct_absorption_at_589_nm_per_μm": 0, "efficiency_of_an_ideal_solar_cell_0.5_μm_thick_by_direct_absorption_percent": 0.0}, "structure": {"cell": {"a": 6.23, "b": 7.557, "c": 6.673, "beta": 91.43}, "sites": [["Na", "2e", 0, 0.1447, 0.25], ["Er", "2f", 0.5, 0.6568, 0.25], ["Cl", "4g", 0.2476, 0.1209, 0.59], ["Cl", "4g", 0.2693, 0.3958, 0.0699]], "relaxed_in": "r²SCAN+rVV10", "starting_structure": "a calculated one from the Materials Project"}, "ground_state": {"method": "r²SCAN+rVV10", "program": "our DFT code", "energy_above_hull_meV_per_atom": 3, "magnetic_order_without_4f_moments": "none"}, "notes_on_the_results": {"notes": ["Every transition is moved up by 0.89 eV, which makes the least direct gap 6.35 eV, as in HSE06. The band gap in HSE06 is 6.24 eV, and without phonons nothing is absorbed between the two.", "The transition across r²SCAN+rVV10's least direct gap, at a point near k = (0.07, 0.04, 0.4), is weak: its Kane energy 2|p|²/m is 0.16 eV, as a mean over polarisations. The first transition at that point whose mean Kane energy is 1 eV or more lies 0.83 eV higher.", "Some polarisation reaches 1 per μm at 6.35 eV, and at 6.60 eV all of them do, a spread of 0.24 eV. The first polarisation lies at 19° from a and the last at 19° from c, 88° apart.", "Up to 13 eV, the mean ε₂, smoothed, has peaks of 4.5 at 7.5 eV and 4.5 at 10.0 eV."], "on_the_method": {"known_error": "We have no test with 4f electrons held in the core, and in our tests on 54 other crystals with direct gaps over 1.2 eV, it missed the refractive index measured below the gap by 3% on average."}}, "run_times": {"this_property": ["Our DFT code, HSE06 single point with band energies (12 atoms, 3×3×3 k-mesh, bands at 9 k-points): 1.7 min on 16 vCPUs (AMD EPYC).", "Our DFT code, r²SCAN+rVV10 single point with independent-particle optics, 2 runs (12 atoms, 54 k-points): 29 s (1 k-point for the optics, 43 empty bands) and 5.1 min (67 empty bands) on 4 vCPUs (AMD EPYC).", "Together these used 50 vCPU-minutes."]}}